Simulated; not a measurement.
{"formula": "HfZrCu2Sn4", "space_group": "P4mm", "property": "relaxed structure and formation energy", "method": {"name": "r²SCAN", "program": "dft", "known_error": "On alloys and other crystals with few anions or none in our tests, it missed measured formation enthalpies by 0.05 eV per atom and volumes by 1.5% on average. Its competing phases and elements may have used any of our builds. Put on one zero, their energies agreed within 0.13 meV per atom in nine of ten, but about one magnetic run in fifty ended in another state."}, "notes": ["A learned potential took the relaxation's first steps, and DFT finished it. No distortion of lower symmetry was looked for, except any that an order of spins or orbitals brings, so the crystal may be unstable against one.", "The values with spin–orbit coupling rest on a further run, with no atom moved. All the others leave it out.", "The hull is built from a list of measured and predicted phases of these elements, in the same method. Most of those were relaxed by a learned potential and then loosely by DFT, which in a few left the potential's cell as it was.", "In our tests the cohesive energies of 22 transition metals missed by 0.4 eV per atom on average, and a compound carries its elements' errors in proportion.", "The states at the Fermi level are averaged over about 0.1 eV.", "A label such as Sn1 counts that element's sites, in the structure's order.", "Our list of phases has no other structure of this formula, so none was compared.", "r²SCAN puts grey tin, the reference for Sn, about 0.1 eV per atom too far below white tin, the metal (against the real difference in Mehl et al., arXiv:2010.07168). So a metal's formation energy can be about 0.1 eV too high for each Sn atom, as our fit to measured intermetallics also finds, with a wide scatter. That changes its energy above the hull only where elemental Sn is a competing phase."], "structure": {"cell": {"a": 4.156, "c": 9.217}, "sites": [["Hf", "1a", 0, 0, 0], ["Zr", "1b", 0.5, 0.5, 0.497], ["Cu", "2c", 0.5, 0, 0.2436], ["Sn", "1a", 0, 0, 0.4168], ["Sn", "1b", 0.5, 0.5, 0.0722], ["Sn", "2c", 0.5, 0, 0.7489]], "relaxed_in": "r²SCAN", "before_relaxation": {"source": "a calculated one from the Open Quantum Materials Database", "space_group": "P4mm", "cell": {"a": 4.178, "c": 9.236}, "sites": [["Hf", "1a", 0, 0, 0], ["Zr", "1b", 0.5, 0.5, 0.4971], ["Cu", "2c", 0.5, 0, 0.2444], ["Sn", "1a", 0, 0, 0.4221], ["Sn", "1b", 0.5, 0.5, 0.0686], ["Sn", "2c", 0.5, 0, 0.749]]}}, "values": {"formation_energy_eV_per_atom": -0.265, "energy_above_hull_meV_per_atom": 10, "cohesive_energy_eV_per_atom": 4.38, "band_gap_eV": 0.0, "states_at_fermi_level_per_eV_per_atom": 0.48, "unenhanced_sommerfeld_coefficient_mJ_per_K2_per_mol_of_atoms": 1.13, "density_g_per_cm3": 9.09, "volume_Å3_per_atom": 19.9, "magnetic_order": "none", "formation_energy_with_spin_orbit_eV_per_atom": -0.264, "band_gap_with_spin_orbit_eV": 0.0, "states_at_fermi_level_with_spin_orbit_per_eV_per_atom": 0.48, "dimensions_of_bonding": 3, "is_polar": true, "nearest_neighbours_Å": {"Cu–Sn": 2.61, "Sn–Sn": 2.94, "Hf–Sn": 3.01, "Zr–Sn": 3.03}, "neighbours": {"Hf": "8 Sn (4 at 3.01 and 4 at 3.11 Å) and 4 Cu at 3.06 Å [distorted cuboctahedron]", "Zr": "8 Sn (4 at 3.03 and 4 at 3.12 Å) and 4 Cu at 3.13 Å [distorted cuboctahedron]", "Cu": "4 Sn (2 at 2.61 and 2 at 2.62 Å), 4 Cu at 2.94 Å, 2 Hf at 3.06 Å and 2 Zr at 3.13 Å [cuboctahedron]", "Sn1": "4 Cu at 2.62 Å and 4 Zr at 3.03 Å", "Sn2": "4 Cu at 2.61 Å, 4 Hf at 3.01 Å and 4 Sn at 3.63 Å", "Sn3": "8 Sn (4 at 2.94, 2 at 3.63 and 2 at 3.70 Å), 2 Hf at 3.11 Å and 2 Zr at 3.12 Å"}, "lowest_mixture_of_other_formulas": [{"formula": "ZrCuSn2", "space_group": "P4/nmm", "share_of_atoms": 0.5, "formation_energy_eV_per_atom": -0.331, "structure_is_by_analogy": true}, {"formula": "HfCuSn", "space_group": "P6_3mc", "share_of_atoms": 0.375, "formation_energy_eV_per_atom": -0.292, "structure_is_from": "the Materials Project"}, {"formula": "Sn", "share_of_atoms": 0.125}], "energy_above_that_mixture_meV_per_atom": 10}, "notes_on_the_results": {"notes": ["The formation energy is relative to hcp Hf, ω-Zr (lower in r²SCAN than its usual form), fcc Cu and grey Sn.", "No lower state came from starting with parallel or opposed spins."]}, "run_times": {"relaxation_and_ground_state": ["The learned potential PET-MAD, first guess at the structure, which DFT may not use (8 atoms): 17 s on 4 vCPUs (AMD EPYC).", "r²SCAN single point, 12 runs: from 9 s (8 atoms, 196 k-points, light settings) to 39 s (16 atoms, 108 k-points, spin-polarised, light settings) on 4 vCPUs (AMD EPYC), summing to 4.1 min.", "r²SCAN single point (16 atoms, 128 k-points, spin-polarised, light settings): 23 s on 16 vCPUs (AMD EPYC).", "r²SCAN relaxation (8 atoms, 256 k-points, 4 steps): 19 s on 4 vCPUs (AMD EPYC).", "r²SCAN relaxation (8 atoms, 576 k-points, 4 steps): 15 s on 16 vCPUs (AMD EPYC).", "r²SCAN single point with band energies (8 atoms, 294 k-points, bands at 144 k-points): 28 s on 4 vCPUs (AMD EPYC).", "r²SCAN single point with density of states (8 atoms, 128 k-points, 1,024-point k-mesh for the density of states): 24 s on 4 vCPUs (AMD EPYC).", "r²SCAN+SOC single point with density of states (8 atoms, 128 k-points, 1,024-point k-mesh for the density of states): 44 s on 16 vCPUs (AMD EPYC).", "Together these used 44 vCPU-minutes."]}}